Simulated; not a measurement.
{"formula": "Ba3YHf2O9", "space_group": "P-3m1", "property": "plasma frequency and Fermi velocity", "method": {"name": "r²SCAN", "program": "The DFT code and BoltzTraP2 26.3.1", "known_error": "In our tests on 28 metals, its plasma frequencies missed the measured ones by 13% in the median and were mostly too high, most of all in the magnets Fe and FeSn, at 1.7 and 2.6 times the measured."}, "notes": ["BoltzTraP2 interpolated the bands from 238 irreducible k-points. The sums over the Fermi surface are at 300 K, without spin–orbit coupling. The plasma frequency is Drude's, unscreened. All electrons are taken to have one mean free path λ, which isn't calculated. Correlations that make electrons heavier are left out.", "These are the figures of the magnetic order that is given, and can change much with that order.", "The remaining notes are on the crystal's structure and ground state.", "r²SCAN can give a metal moments that are too large, or that the real one lacks, and can choose the wrong order."], "caution": "The crystal's structure or ground state is in some doubt; see the notes after the results.", "structure": {"cell": {"a": 6.017, "c": 7.387}, "sites": [["Ba", "1a", 0, 0, 0], ["Ba", "2d", "1/3", "2/3", 0.3343], ["Y", "1b", 0, 0, 0.5], ["Hf", "2d", "1/3", "2/3", 0.8378], ["O", "3e", 0.5, 0, 0], ["O", "6i", 0.1728, 0.8272, 0.6768]], "relaxed_in": "r²SCAN", "starting_structure": "a calculated one from the Alexandria database"}, "values": {"plasma_frequency_eV": 1.33, "rms_fermi_velocity_1e5_m_per_s": 1.65, "resistivity_times_mean_free_path_1e-16_ohm_m2": 49.4, "lowest_plasma_frequency_eV": 1.21, "highest_plasma_frequency_eV": 1.38, "resistivity_times_mean_free_path_along_best_axis_1e-16_ohm_m2": 45.8, "resistivity_times_mean_free_path_along_worst_axis_1e-16_ohm_m2": 58.6, "spin_polarisation_of_current_percent": -100}, "ground_state": {"method": "r²SCAN", "program": "dft", "energy_above_hull_meV_per_atom": 57, "magnetic_order": "ferromagnetic", "kind_of_order_is_decided_in_this_method": false}, "notes_on_the_results": {"notes": ["The plasma frequency is 1.38 eV in the ab plane and 1.21 along c, with a root mean square of 1.33.", "The resistivity times λ is 45.8 × 10⁻¹⁶ Ω m² in the ab plane and 58.6 along c, with a harmonic mean of 49.4.", "The mean plasma frequency is 0.06 eV for the majority spin and 1.32 eV for the minority spin, which add in squares. In these sums the two spins have 0.00 and 0.38 states per eV and atom. With one relaxation time, the current's spin polarisation is 100%, in favour of the minority spin.", "The remaining notes are on the crystal's structure and ground state.", "The magnetic order is undecided, since the lowest states are too close to rank with confidence.", "The ground state's Fermi level lies about 0.2 eV below a gap of about 4.5 eV, with 1 hole between them for every 15 atoms. The crystal's carriers and moments are those of holes in its anions' p bands. A functional without exact exchange spreads such holes too far, and so can a hybrid on the same symmetric structure. A real crystal would probably trap them, on single anions or in bonds between two, and not be a magnetic metal."]}, "run_times": {"this_property": ["r²SCAN single point with band energies, 5 runs (15 atoms, 448 k-points, spin-polarised): from 24 s (bands at 55 k-points) to 43 s (bands at 320 k-points) on 16 vCPUs (AMD EPYC), summing to 2.9 min.", "BoltzTraP2, band interpolation and Boltzmann transport, 3 runs (15 atoms, 16 bands): from 6 s (55 irreducible k-points) to 6 s (238 irreducible k-points) on 4 vCPUs (AMD EPYC), summing to 18 s.", "Together these used 48 vCPU-minutes."]}}